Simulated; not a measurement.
{"formula": "C8H4CuN2O4", "space_group": "Pnma", "property": "phonon spectrum", "method": {"name": "harmonic phonons by finite displacements in r²SCAN+rVV10", "program": "The DFT code for the forces and phonopy 4.13 for the interpolation, with our own scripts for the force constants and sums", "known_error": "In our tests of r²SCAN on magnetic insulators, mostly with a U, the highest optical frequency at Γ, without any longitudinal shift, was typically 1% from the measured one and at worst 35% (17 crystals), and the entropy, which lacks the spins' part, up to 22% too low (4)."}, "notes": ["The force constants are from frozen waves at 8 distinct wavevectors, on a superlattice that is at least 13 Å across.", "Its magnetic state has less symmetry than its space group, as has any distortion that comes with it, which can split modes, and where it makes two kinds of one named point, the softer is listed.", "The LO–TO splitting is from Born charges and ε∞ found by perturbation theory with PBEsol+U, on the crystal as relaxed in PBEsol+U, with a U of 7 eV on Cu, so the longitudinal modes and the highest frequency are less sure than the rest.", "The sums over the modes are given whether or not the crystal survives to each temperature, and leave out anharmonicity, thermal expansion and the spins' part.", "An instability between the calculated wavevectors could be missed, as could a weak one to a uniform strain.", "The Debye temperature is that of a Debye spectrum with the same mean frequency, and can lie far from the usual one, which rests on the sound waves.", "The dispersion's lines are in the reciprocal axes of the conventional cell, and run from Γ up to the wave that doubles the primitive cell. A point with * is interpolated, which is least sure for the lowest branches, and can make a real mode imaginary. At ζ = 0 the longitudinal modes have their shift for that direction. The moments make some equivalent directions unlike. Each line is only one of those, and its indices don't say which. Only the lowest and the highest modes are listed, and … stands for the rest.", "Wavevectors q are in the reciprocal axes of the conventional cell.", "The remaining notes are on the crystal's structure and ground state.", "Without a U, the gap in r²SCAN+rVV10 of a compound with moments on an open d shell can be several times too narrow.", "r²SCAN+rVV10 can choose the wrong magnetic order, or give one to a crystal that really has none."], "caution": "Some of these results are doubtful; see the notes after them.", "values": {"has_imaginary_modes": null, "highest_frequency_cm-1": 3273, "optical_frequencies_at_gamma_cm-1": [30, 44, 50, 62, 64, 64, 73, 75, 86, 87, 88, 94, 96, 97, 98, 98, 100, 104, 105, 107, 109, 114, 114, 115, 118, 118, 128, 128, 137, 144, 145, 146, 156, 163, 165, 170, 178, 181, 183, 192, 197, 199, 200, 200, 202, 206, 210, 215, 217, 229, 231, 232, 234, 254, 254, 263, 266, 269, 269, 271, 275, 293, 295, 302, 302, 333, 334, 335, 336, 364, 365, 365, 370, 372, 378, 397, 399, 428, 429, 434, 438, 488, 488, 492, 493, 632, 632, 637, 637, 647, 647, 649, 649, 653, 654, 656, 656, 680, 681, 684, 685, 704, 706, 712, 715, 728, 729, 729, 730, 759, 760, 761, 761, 781, 781, 782, 782, 806, 810, 812, 816, 842, 842, 842, 842, 898, 900, 904, 908, 976, 977, 977, 979, 988, 989, 994, 995, 1023, 1024, 1025, 1026, 1063, 1064, 1067, 1069, 1077, 1078, 1079, 1079, 1084, 1084, 1087, 1087, 1101, 1102, 1111, 1115, 1139, 1140, 1142, 1142, 1179, 1179, 1181, 1181, 1223, 1225, 1236, 1245, 1279, 1279, 1280, 1280, 1341, 1341, 1353, 1353, 1438, 1439, 1442, 1444, 1487, 1490, 1493, 1503, 1505, 1506, 1508, 1509, 1518, 1532, 1534, 1535, 1558, 1558, 1559, 1560, 1638, 1638, 1638, 1640, 1669, 1669, 1673, 1675, 1751, 1758, 1764, 1789, 3202, 3202, 3202, 3202, 3213, 3213, 3213, 3213, 3259, 3259, 3265, 3265, 3268, 3269, 3273, 3273], "frequencies_at_zone_boundary_cm-1": {"q = (0, 0, 1/2)": [16, 16, 27, 27, 46, 46, 56, 56, 73, 73, 76, 76, 85, 85, 94, 94, 98, 98, 101, 101, 107, 107, 110, 110, 117, 117, 118, 118, 123, 123, 130, 130, 145, 145, 151, 151, 164, 164, 174, 174, 183, 183, 193, 193, 198, 198, 204, 204, 208, 208, 217, 217, 229, 229, 233, 233, 255, 255, 264, 264, 271, 271, 274, 274, 295, 295, 301, 301, 334, 334, 336, 336, 365, 365, 366, 366, 376, 376, 401, 401, 429, 429, 436, 436, 489, 489, 493, 493, 632, 632, 637, 637, 647, 647, 649, 649, 654, 654, 656, 656, 681, 681, 685, 685, 705, 705, 714, 714, 729, 729, 730, 730, 759, 759, 761, 761, 781, 781, 782, 782, 808, 808, 814, 814, 842, 842, 842, 842, 899, 899, 906, 906, 976, 976, 978, 978, 988, 988, 994, 994, 1023, 1023, 1026, 1026, 1063, 1063, 1068, 1068, 1078, 1078, 1079, 1079, 1084, 1084, 1087, 1087, 1101, 1101, 1114, 1114, 1140, 1140, 1142, 1142, 1179, 1179, 1181, 1181, 1225, 1225, 1241, 1241, 1279, 1279, 1280, 1280, 1341, 1341, 1353, 1353, 1439, 1439, 1445, 1445, 1492, 1492, 1504, 1504, 1505, 1505, 1508, 1508, 1522, 1522, 1545, 1545, 1558, 1558, 1560, 1560, 1638, 1638, 1639, 1639, 1671, 1671, 1676, 1676, 1755, 1755, 1789, 1789, 3202, 3202, 3202, 3202, 3213, 3213, 3213, 3213, 3259, 3259, 3265, 3265, 3268, 3268, 3273, 3273], "q = (1/2, 0, 1/2)": [21, 21, 41, 41, 59, 59, 61, 61, 63, 63, 83, 83, 87, 87, 93, 93, 104, 104, 106, 106, 111, 111, 113, 113, 123, 123, 126, 126, 136, 136, 138, 138, 138, 138, 149, 149, 172, 172, 174, 174, 189, 189, 192, 192, 199, 199, 204, 204, 206, 206, 211, 211, 241, 241, 243, 243, 253, 253, 254, 254, 269, 269, 270, 270, 300, 300, 302, 302, 334, 334, 335, 335, 368, 368, 374, 374, 386, 386, 387, 387, 433, 433, 436, 436, 490, 490, 491, 491, 632, 632, 637, 637, 647, 647, 648, 648, 648, 648, 649, 649, 682, 682, 683, 683, 705, 705, 714, 714, 724, 724, 724, 724, 759, 759, 761, 761, 781, 781, 782, 782, 810, 810, 814, 814, 842, 842, 842, 842, 901, 901, 905, 905, 976, 976, 978, 978, 988, 988, 994, 994, 1024, 1024, 1026, 1026, 1063, 1063, 1068, 1068, 1080, 1080, 1080, 1080, 1084, 1084, 1087, 1087, 1102, 1102, 1112, 1112, 1140, 1140, 1142, 1142, 1180, 1180, 1181, 1181, 1225, 1225, 1235, 1235, 1279, 1279, 1280, 1280, 1341, 1341, 1353, 1353, 1439, 1439, 1440, 1440, 1499, 1499, 1500, 1500, 1504, 1504, 1508, 1508, 1537, 1537, 1558, 1558, 1560, 1560, 1569, 1569, 1638, 1638, 1640, 1640, 1662, 1662, 1669, 1669, 1754, 1754, 1774, 1774, 3202, 3202, 3202, 3202, 3213, 3213, 3213, 3213, 3259, 3259, 3265, 3265, 3269, 3269, 3273, 3273], "q = (1/2, 0, 0)": [23, 23, 39, 39, 55, 55, 62, 62, 67, 67, 82, 82, 92, 92, 94, 94, 103, 103, 105, 105, 112, 112, 112, 112, 115, 115, 128, 128, 134, 134, 139, 139, 142, 142, 148, 148, 169, 169, 176, 176, 188, 188, 193, 193, 200, 200, 204, 204, 206, 206, 211, 211, 240, 240, 245, 245, 253, 253, 255, 255, 269, 269, 270, 270, 300, 300, 302, 302, 334, 334, 336, 336, 368, 368, 374, 374, 386, 386, 387, 387, 433, 433, 436, 436, 490, 490, 492, 492, 632, 632, 637, 637, 647, 647, 648, 648, 648, 648, 649, 649, 682, 682, 683, 683, 705, 705, 714, 714, 724, 724, 724, 724, 759, 759, 761, 761, 781, 781, 782, 782, 810, 810, 814, 814, 842, 842, 842, 842, 900, 900, 906, 906, 976, 976, 978, 978, 988, 988, 994, 994, 1024, 1024, 1026, 1026, 1063, 1063, 1068, 1068, 1079, 1079, 1080, 1080, 1084, 1084, 1087, 1087, 1101, 1101, 1112, 1112, 1140, 1140, 1142, 1142, 1180, 1180, 1181, 1181, 1225, 1225, 1236, 1236, 1279, 1279, 1280, 1280, 1341, 1341, 1353, 1353, 1439, 1439, 1441, 1441, 1497, 1497, 1503, 1503, 1504, 1504, 1508, 1508, 1538, 1538, 1558, 1558, 1560, 1560, 1569, 1569, 1638, 1638, 1640, 1640, 1662, 1662, 1670, 1670, 1753, 1753, 1774, 1774, 3202, 3202, 3202, 3202, 3213, 3213, 3213, 3213, 3259, 3259, 3265, 3265, 3269, 3269, 3273, 3273], "q = (0, 1/2, 0)": [35, 36, 44, 44, 66, 66, 67, 67, 84, 84, 87, 87, 92, 92, 98, 98, 100, 101, 103, 103, 108, 108, 117, 117, 119, 119, 128, 128, 131, 131, 139, 139, 140, 140, 149, 149, 165, 165, 180, 180, 186, 186, 187, 187, 213, 213, 226, 226, 230, 230, 237, 237, 239, 239, 243, 243, 250, 251, 256, 256, 265, 265, 281, 281, 288, 288, 288, 288, 294, 294, 307, 307, 367, 368, 368, 368, 376, 376, 399, 399, 435, 435, 441, 441, 478, 478, 478, 478, 634, 634, 635, 635, 648, 648, 648, 648, 656, 656, 656, 656, 690, 690, 690, 690, 709, 709, 711, 711, 728, 728, 729, 729, 761, 761, 761, 761, 781, 781, 781, 781, 808, 808, 812, 812, 842, 842, 842, 842, 900, 901, 903, 904, 977, 977, 978, 979, 991, 991, 992, 992, 1024, 1024, 1025, 1025, 1066, 1066, 1068, 1068, 1076, 1076, 1076, 1076, 1085, 1085, 1087, 1087, 1103, 1103, 1104, 1104, 1143, 1143, 1143, 1143, 1179, 1179, 1181, 1181, 1228, 1228, 1232, 1232, 1277, 1277, 1278, 1278, 1348, 1348, 1349, 1349, 1438, 1438, 1439, 1439, 1487, 1487, 1496, 1496, 1506, 1506, 1506, 1506, 1525, 1525, 1531, 1531, 1562, 1562, 1562, 1562, 1638, 1638, 1640, 1640, 1668, 1668, 1670, 1670, 1756, 1756, 1767, 1767, 3202, 3202, 3202, 3202, 3213, 3213, 3213, 3213, 3262, 3262, 3262, 3262, 3271, 3272, 3272, 3272], "q = (0, 1/2, 1/2)": [36, 36, 48, 48, 58, 58, 77, 77, 82, 82, 86, 86, 90, 90, 95, 95, 98, 98, 105, 105, 111, 111, 119, 119, 120, 120, 129, 129, 129, 129, 136, 136, 142, 142, 149, 149, 165, 165, 179, 179, 187, 187, 188, 188, 212, 212, 226, 226, 231, 231, 237, 237, 240, 240, 243, 243, 251, 251, 256, 256, 266, 266, 278, 278, 288, 288, 290, 290, 295, 295, 307, 307, 367, 367, 368, 368, 376, 376, 399, 399, 435, 435, 441, 441, 478, 478, 478, 478, 634, 634, 634, 634, 648, 648, 648, 648, 655, 655, 656, 656, 690, 690, 690, 690, 709, 709, 712, 712, 728, 728, 729, 729, 761, 761, 761, 761, 781, 781, 781, 781, 808, 808, 812, 812, 842, 842, 842, 842, 901, 901, 903, 903, 977, 977, 978, 978, 991, 991, 992, 992, 1024, 1024, 1025, 1025, 1066, 1066, 1068, 1068, 1076, 1076, 1076, 1076, 1085, 1085, 1087, 1087, 1103, 1103, 1104, 1104, 1143, 1143, 1143, 1143, 1179, 1179, 1181, 1181, 1229, 1229, 1231, 1231, 1278, 1278, 1278, 1278, 1348, 1348, 1349, 1349, 1439, 1439, 1440, 1440, 1487, 1487, 1496, 1496, 1505, 1505, 1506, 1506, 1524, 1524, 1532, 1532, 1562, 1562, 1562, 1562, 1638, 1638, 1640, 1640, 1668, 1668, 1671, 1671, 1758, 1758, 1766, 1766, 3202, 3202, 3202, 3202, 3213, 3213, 3213, 3213, 3261, 3261, 3262, 3262, 3272, 3272, 3272, 3272], "q = (1/2, 1/2, 1/2)": [63, 63, 63, 63, 73, 73, 73, 73, 87, 87, 87, 87, 91, 91, 91, 91, 103, 103, 103, 103, 116, 116, 116, 116, 128, 128, 128, 128, 139, 139, 139, 139, 153, 153, 153, 153, 162, 162, 162, 162, 201, 201, 201, 201, 219, 219, 219, 219, 235, 235, 235, 235, 240, 240, 240, 240, 254, 254, 254, 254, 269, 269, 269, 269, 285, 285, 285, 285, 305, 305, 305, 305, 372, 372, 372, 372, 389, 389, 389, 389, 439, 439, 439, 439, 479, 479, 479, 479, 634, 634, 634, 634, 648, 648, 648, 648, 649, 649, 649, 649, 690, 690, 690, 690, 710, 710, 710, 710, 723, 723, 723, 723, 762, 762, 762, 762, 781, 781, 781, 781, 810, 810, 810, 810, 842, 842, 842, 842, 902, 902, 902, 902, 978, 978, 978, 978, 992, 992, 992, 992, 1025, 1025, 1025, 1025, 1067, 1067, 1067, 1067, 1077, 1077, 1077, 1077, 1086, 1086, 1086, 1086, 1103, 1103, 1104, 1104, 1142, 1142, 1142, 1142, 1180, 1180, 1180, 1180, 1229, 1229, 1229, 1229, 1277, 1277, 1277, 1277, 1348, 1348, 1348, 1348, 1438, 1438, 1438, 1438, 1496, 1496, 1496, 1496, 1506, 1506, 1506, 1506, 1542, 1542, 1542, 1542, 1563, 1563, 1564, 1564, 1639, 1639, 1639, 1639, 1664, 1664, 1664, 1664, 1761, 1761, 1761, 1761, 3202, 3202, 3202, 3202, 3213, 3213, 3213, 3213, 3261, 3261, 3261, 3261, 3272, 3272, 3272, 3272], "q = (1/2, 1/2, 0)": [63, 63, 64, 64, 73, 73, 73, 73, 85, 85, 85, 85, 92, 92, 92, 92, 104, 104, 104, 104, 117, 117, 117, 117, 128, 128, 128, 128, 139, 139, 139, 139, 152, 152, 152, 152, 162, 162, 162, 162, 201, 201, 201, 201, 220, 220, 220, 220, 235, 235, 235, 235, 240, 240, 240, 240, 254, 254, 254, 254, 269, 269, 269, 269, 285, 285, 285, 285, 304, 304, 304, 304, 372, 372, 372, 372, 389, 389, 389, 389, 439, 439, 439, 439, 479, 479, 479, 479, 634, 634, 634, 634, 648, 648, 648, 648, 649, 649, 649, 649, 690, 690, 690, 690, 710, 710, 710, 710, 723, 723, 723, 723, 762, 762, 762, 762, 781, 781, 781, 781, 810, 810, 810, 810, 842, 842, 842, 842, 902, 902, 902, 902, 978, 978, 978, 978, 992, 992, 992, 992, 1025, 1025, 1025, 1025, 1067, 1067, 1067, 1067, 1077, 1077, 1077, 1077, 1086, 1086, 1086, 1086, 1103, 1103, 1103, 1103, 1142, 1142, 1142, 1142, 1180, 1180, 1180, 1180, 1229, 1229, 1229, 1229, 1277, 1277, 1277, 1277, 1348, 1348, 1348, 1348, 1438, 1438, 1438, 1438, 1497, 1497, 1497, 1497, 1506, 1506, 1506, 1506, 1542, 1542, 1542, 1542, 1563, 1563, 1564, 1564, 1639, 1639, 1639, 1639, 1664, 1664, 1664, 1664, 1760, 1760, 1761, 1761, 3202, 3202, 3202, 3202, 3213, 3213, 3213, 3213, 3261, 3261, 3262, 3262, 3271, 3271, 3272, 3272]}, "dispersion_cm-1": {"(ζ, 0, 0)": {"ζ = 0": [0, 0, 0, 30, 44, 50, 62, 64, 64, 73, 75, 86, 88, 89, 94, 96, 97, "…", 3265, 3268, 3269, 3273, 3273], "ζ = 1/4*": [8, 25, 31, 39, 53, 58, 59, 64, 66, 68, 76, 81, 87, 92, 94, "…", 3265, 3268, 3269, 3273, 3273], "ζ = 1/2": [23, 23, 39, 39, 55, 55, 62, 62, 67, 67, 82, 82, 92, 92, 94, 94, 103, 103, 105, 105, 112, 112, 112, 112, 115, 115, 128, 128, 134, 134, "…", 3213, 3213, 3259, 3259, 3265, 3265, 3269, 3269, 3273, 3273]}, "(0, ζ, 0)": {"ζ = 0": [0, 0, 0, 30, 44, 50, 62, 64, 64, 75, 78, 86, 87, 88, 94, 96, 97, "…", 3265, 3268, 3269, 3273, 3273], "ζ = 1/4*": [12, 21, 49, 58, 62, 69, 70, 75, 79, 84, 87, 88, 90, 92, 97, "…", 3260, 3264, 3264, 3270, 3270, 3273, 3273], "ζ = 1/2": [35, 35, 44, 44, 66, 66, 67, 67, 84, 84, 87, 87, 92, 92, 98, 98, 101, 101, 103, 103, 108, 108, "…", 3213, 3213, 3213, 3262, 3262, 3262, 3262, 3271, 3271, 3272, 3272]}, "(0, 0, ζ)": {"ζ = 0": [0, 0, 0, 30, 44, 50, 62, 64, 64, 73, 75, 86, 87, 88, 94, 97, 98, "…", 3265, 3268, 3269, 3273, 3273], "ζ = 1/4*": [8, 14, 23, 25, 42, 49, 57, 61, 70, 73, 74, 82, 86, 87, 94, "…", 3265, 3268, 3269, 3273, 3273], "ζ = 1/2": [16, 16, 27, 27, 46, 46, 56, 56, 73, 73, 76, 76, 85, 85, 94, 94, 98, 98, 101, 101, 107, 107, 110, 110, 117, 117, 118, 118, 123, 123, "…", 3213, 3213, 3259, 3259, 3265, 3265, 3268, 3268, 3273, 3273]}}, "density_of_states": {"bin_width_cm-1": 200, "percent_of_modes": [20, 16, 4, 14, 9, 12, 5, 9, 5, 0, 0, 0, 0, 0, 0, 0, 7]}, "mean_frequency_cm-1": 912, "mean_frequency_by_element_cm-1": {"Cu": 195, "C": 878, "O": 466, "N": 753, "H": 1683}, "debye_temperature_of_the_mean_frequency_K": 1749, "widest_gap_cm-1": 1381, "branch_groups": [{"branches": 72, "range_cm-1": [0, 339], "kinetic_energy_percent": {"O": 37, "C": 33, "Cu": 16, "N": 10}}, {"branches": 8, "range_cm-1": [364, 401], "kinetic_energy_percent": {"O": 42, "C": 37, "H": 18}}, {"branches": 4, "range_cm-1": [428, 441], "kinetic_energy_percent": {"O": 83}}, {"branches": 4, "range_cm-1": [478, 493], "kinetic_energy_percent": {"N": 68, "C": 18, "H": 10}}, {"branches": 4, "range_cm-1": [632, 637], "kinetic_energy_percent": {"C": 87, "O": 13}}, {"branches": 8, "range_cm-1": [647, 657], "kinetic_energy_percent": {"C": 57, "O": 42}}, {"branches": 4, "range_cm-1": [680, 690], "kinetic_energy_percent": {"N": 54, "C": 37}}, {"branches": 4, "range_cm-1": [704, 715], "kinetic_energy_percent": {"C": 84}}, {"branches": 4, "range_cm-1": [723, 731], "kinetic_energy_percent": {"O": 74, "C": 25}}, {"branches": 4, "range_cm-1": [759, 762], "kinetic_energy_percent": {"C": 43, "N": 39, "H": 18}}, {"branches": 4, "range_cm-1": [781, 782], "kinetic_energy_percent": {"C": 95}}, {"branches": 4, "range_cm-1": [806, 816], "kinetic_energy_percent": {"H": 84, "C": 13}}, {"branches": 4, "range_cm-1": [842, 842], "kinetic_energy_percent": {"C": 84, "O": 15}}, {"branches": 4, "range_cm-1": [898, 908], "kinetic_energy_percent": {"H": 78, "C": 21}}, {"branches": 4, "range_cm-1": [976, 979], "kinetic_energy_percent": {"H": 72, "C": 27}}, {"branches": 4, "range_cm-1": [988, 995], "kinetic_energy_percent": {"H": 65, "C": 35}}, {"branches": 4, "range_cm-1": [1023, 1026], "kinetic_energy_percent": {"C": 86, "O": 14}}, {"branches": 4, "range_cm-1": [1063, 1069], "kinetic_energy_percent": {"C": 58, "N": 33}}, {"branches": 8, "range_cm-1": [1076, 1087], "kinetic_energy_percent": {"C": 51, "N": 27, "O": 14}}, {"branches": 4, "range_cm-1": [1101, 1117], "kinetic_energy_percent": {"H": 60, "C": 30}}, {"branches": 4, "range_cm-1": [1139, 1144], "kinetic_energy_percent": {"C": 49, "H": 48}}, {"branches": 4, "range_cm-1": [1179, 1181], "kinetic_energy_percent": {"C": 86, "O": 14}}, {"branches": 4, "range_cm-1": [1223, 1245], "kinetic_energy_percent": {"H": 80, "C": 20}}, {"branches": 4, "range_cm-1": [1277, 1281], "kinetic_energy_percent": {"C": 56, "N": 42}}, {"branches": 4, "range_cm-1": [1341, 1353], "kinetic_energy_percent": {"H": 81, "N": 14}}, {"branches": 4, "range_cm-1": [1437, 1449], "kinetic_energy_percent": {"C": 44, "H": 42, "N": 14}}, {"branches": 16, "range_cm-1": [1487, 1569], "kinetic_energy_percent": {"C": 60, "N": 14, "O": 14, "H": 12}}, {"branches": 4, "range_cm-1": [1638, 1640], "kinetic_energy_percent": {"C": 78, "H": 12, "N": 10}}, {"branches": 4, "range_cm-1": [1662, 1683], "kinetic_energy_percent": {"C": 71, "O": 29}}, {"branches": 4, "range_cm-1": [1751, 1821], "kinetic_energy_percent": {"C": 75, "O": 25}}, {"branches": 4, "range_cm-1": [3202, 3203], "kinetic_energy_percent": {"H": 92}}, {"branches": 4, "range_cm-1": [3213, 3213], "kinetic_energy_percent": {"H": 91}}, {"branches": 8, "range_cm-1": [3259, 3273], "kinetic_energy_percent": {"H": 92}}], "zero_point_energy_meV_per_atom": 169.6, "vibrational_free_energy_meV_per_atom": {"50 K": 169, "100 K": 168, "200 K": 162, "298 K": 151, "600 K": 96, "1000 K": -18}, "vibrational_entropy_J_per_K_mol_atoms": {"50 K": 1.2, "100 K": 3.8, "200 K": 8.4, "298 K": 12.4, "600 K": 22.3, "1000 K": 32.1}, "isochoric_heat_capacity_J_per_K_mol_atoms": {"50 K": 2.4, "100 K": 5.1, "200 K": 8.5, "298 K": 11.3, "600 K": 17.3, "1000 K": 20.8}, "isochoric_specific_heat_at_298_K_J_per_g_K": 0.839, "mean_on_site_force_constant_N_per_m": {"Cu": 192, "C": 792, "O": 396, "N": 667, "H": 237}, "rms_displacement_along_one_axis_at_298_K_Å": null, "rms_displacement_along_one_axis_at_0_K_Å": null, "rms_displacement_by_axis_at_298_K_Å": null}, "structure": {"cell": {"a": 7.318, "b": 6.687, "c": 15.242}, "sites": [["Cu", "4c", 0.081, 0.25, 0.1753], ["C", "4c", 0.0263, 0.25, 0.5007], ["C", "4c", 0.1485, 0.25, 0.4208], ["C", "4c", 0.3677, 0.25, 0.0598], ["C", "4c", 0.4851, 0.25, 0.1349], ["C", "8d", 0.0373, 0.6468, 0.1096], ["C", "8d", 0.1607, 0.6464, 0.2477], ["O", "4c", 0.049, 0.25, 0.5803], ["O", "4c", 0.1961, 0.25, 0.0543], ["O", "4c", 0.3162, 0.25, 0.4098], ["O", "4c", 0.4387, 0.25, 0.2151], ["N", "8d", 0.0987, 0.5441, 0.1786], ["H", "8d", -0.0178, 0.564, 0.0551], ["H", "8d", 0.2071, 0.5622, 0.3041]], "relaxed_in": "r²SCAN+rVV10", "starting_structure": "a measured one from the Crystallography Open Database"}, "ground_state": {"method": "r²SCAN+rVV10", "program": "dft", "energy_above_hull_meV_per_atom": 333, "magnetic_order": "antiferromagnetic"}, "notes_on_the_results": {"notes": ["The mode of 16 cm⁻¹ at q = (0, 0, 1/2) is within the calculation's noise of zero, and so might be imaginary.", "The optical frequencies at Γ are without the shift of the longitudinal modes, which takes none above the highest.", "The zone's boundary is listed only where a wave doubles the cell. The softest mode there has 35% of its kinetic energy on C, 26% on O, 26% on Cu and 11% on N, and moves the atoms mostly along b.", "A mode at Γ or on the zone's boundary is too soft, beside the calculation's noise, to be sure of its frequency or that it's real, so the displacements are unsettled and may be far off, and the sums at 50 to 200 K are less sure than the rest.", "The forces are those of its calculated antiferromagnetic order at 0 K."]}, "run_times": {"this_property": ["r²SCAN+rVV10 single point, 172 runs (152 atoms, 48 k-points, spin-polarised): 2.0 to 21 min each on 16 vCPUs, summing to 18 h.", "r²SCAN+rVV10 single point, 346 runs (304 atoms, 24 k-points, spin-polarised): 2.3 to 16 min each on 32 vCPUs, summing to 34 h.", "PBEsol+U single point, 3 runs (152 atoms, spin-polarised): from 17 s (8 k-points) to 52 s (32 k-points) on 16 vCPUs (AMD EPYC), summing to 88 s.", "PBEsol+U search for the lowest filling of the orbitals (152 atoms, 2 k-points, spin-polarised, light settings): 46 s on 16 vCPUs (AMD EPYC).", "PBEsol+U relaxation, 3 runs (152 atoms, spin-polarised): from 96 s (16 k-points, 2 steps) to 5.5 min (16 k-points, 18 steps) on 16 vCPUs, summing to 9.3 min.", "PBEsol+U single point with band energies, 2 runs (152 atoms, 45 k-points, spin-polarised): 89 s (bands at 21 k-points) and 1.9 min (bands at 46 k-points) on 16 vCPUs (AMD EPYC).", "PBEsol+U DFPT permittivity and Born charges with their ground state (152 atoms, 45 k-points, further k-points of its own for the field's response, spin-polarised): 16 min on 16 vCPUs (AMD EPYC).", "phonopy, phonon spectrum and thermal properties from given force constants (76 atoms): 36 s on 4 vCPUs (AMD EPYC).", "phonopy, phonon density of states from given force constants (76 atoms): 11 s on 4 vCPUs (AMD EPYC).", "phonopy, phonon dispersion from given force constants (76 atoms): 5 s on 4 vCPUs (AMD EPYC).", "Together these used 1376 vCPU-hours."]}}